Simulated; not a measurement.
{"formula": "Ga2RhC4O4Cl7", "space_group": "P-1", "property": "orbital make-up of the electronic states", "method": {"name": "r²SCAN+rVV10, with Löwdin's projections of the states", "program": "our DFT code", "known_error": "In our tests on 61 crystals, our DFT code and VASP agreed within 0.05 eV on a centre and 1 point on a share nine times in ten, but another choice of orbitals often changes a share by 10 to 60% of itself, and typically moves a centre by 0.1 eV, or by 0.3 for an early metal's d and 0.7 for a metal's p."}, "notes": ["Our DFT code projects the states on free atoms' orbitals, made orthogonal by Löwdin's method, and our own script averages over energy, so counts and shares are approximate.", "A shell's centre is the mean energy of the middle 80% of its filled states, over all its element's atoms, and its marks are the means around their 10% and 90% points. Its count includes its share of the bonds, so a formally empty shell has one too.", "What a shell has below the lowest energy that is counted, as in the 2s bands of N, O and F, is left out, so its count can be short.", "Energies are from the valence-band top, and states are counted down to −12 eV, or −17 for Ga 4s. A shell may have gaps between its marks, so its centre is a mean and needn't be a level. Weight in a distant band can pull a mark far out, and the centre too.", "The shares of the highest filled and the lowest empty state are means over any states that are degenerate with them. Those within 0.3 eV can differ, since a flatter band nearby can outweigh that state.", "The rest of the states lies in shells that aren't named, such as most elements' outer s, or in no orbital, as between the atoms. Most metals' empty p shells aren't projected on, so their neighbours' counts and shares take in part of that weight.", "The remaining notes are on the crystal's structure and ground state.", "In a crystal of molecules, the gap in r²SCAN+rVV10 was typically 35 to 45% narrower than by G₀W₀ in our tests."], "values": {"filled_shells": {"Ga 4s": {"electrons_per_atom": 0.9, "centre_eV": -8.4, "lower_mark_eV": -15.4, "upper_mark_eV": -5.4}, "Ga 4p": {"electrons_per_atom": 0.9, "centre_eV": -3.29, "lower_mark_eV": -4.1, "upper_mark_eV": -2.3}, "Rh 4d": {"electrons_per_atom": 8.0, "centre_eV": -2.43, "lower_mark_eV": -7.9, "upper_mark_eV": -0.1}, "C 2p": {"electrons_per_atom": 2.0, "centre_eV": -6.35, "lower_mark_eV": -8.0, "upper_mark_eV": -4.8}, "O 2p": {"electrons_per_atom": 4.3, "centre_eV": -6.68, "lower_mark_eV": -9.0, "upper_mark_eV": -4.6}, "Cl 3p": {"electrons_per_atom": 5.4, "centre_eV": -2.06, "lower_mark_eV": -4.2, "upper_mark_eV": -1.1}}, "shares_within_0.3_eV_of_the_valence_band_top_percent": {"Rh 4d": 69, "Cl 3p": 14, "C 2p": 2, "the rest": 13}, "shares_within_0.3_eV_of_the_conduction_band_bottom_percent": {"C 2p": 57, "O 2p": 27, "Cl 3p": 5, "Ga 4p": 1, "the rest": 9}, "shares_of_the_highest_filled_state_percent": {"Rh 4d": 70, "Cl 3p": 13, "C 2p": 2, "the rest": 13}, "shares_of_the_lowest_empty_state_percent": {"C 2p": 57, "O 2p": 27, "Cl 3p": 4, "Ga 4p": 2, "Ga 4s": 1, "the rest": 10}}, "structure": {"cell": {"a": 9.428, "b": 9.515, "c": 9.977, "alpha": 76.91, "beta": 78.16, "gamma": 65.67}, "sites": [["Ga", "2i", 0.068, 0.7054, 0.5735], ["Ga", "2i", 0.3094, 0.1618, 0.1754], ["Rh", "1a", 0, 0, 0], ["Rh", "1h", 0.5, 0.5, 0.5], ["C", "2i", 0.1475, 0.7828, 0.0204], ["C", "2i", 0.1506, 0.063, 0.8618], ["C", "2i", 0.4652, 0.4712, 0.7023], ["C", "2i", 0.4937, 0.295, 0.5129], ["O", "2i", 0.2307, 0.6566, 0.0346], ["O", "2i", 0.2359, 0.1004, 0.7803], ["O", "2i", 0.4443, 0.4498, 0.8191], ["O", "2i", 0.4894, 0.176, 0.526], ["Cl", "2i", 0.1165, 0.4634, 0.6555], ["Cl", "2i", 0.1288, 0.3172, 0.051], ["Cl", "2i", 0.1417, 0.7474, 0.3535], ["Cl", "2i", 0.1611, 0.8144, 0.6831], ["Cl", "2i", 0.1971, 0.1563, 0.4083], ["Cl", "2i", 0.3955, 0.9216, 0.1472], ["Cl", "2i", 0.4849, 0.2508, 0.1769]], "relaxed_in": "r²SCAN+rVV10", "starting_structure": "a measured one from the Crystallography Open Database"}, "ground_state": {"method": "r²SCAN+rVV10", "program": "our DFT code", "energy_above_hull_meV_per_atom": 156, "magnetic_order": "none"}, "run_times": {"this_property": ["Our DFT code, r²SCAN+rVV10 single point with density of states (36 atoms, 3×3×3 k-mesh, 294-point k-mesh for the density of states): 3.4 min on 16 vCPUs (Intel Xeon)."]}}